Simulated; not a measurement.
{"formula": "Ce3Pd20Ge6", "space_group": "Fm-3m", "property": "Bader charges", "method": {"name": "r²SCAN, with Bader's analysis of the density", "program": "our DFT code", "known_error": "In our tests on over 100 crystals, our DFT code's and VASP's mean charges of an element differed by 0.01 e in the median, and by about 0.3 e at most, in perchlorates, where our DFT code's match a calculation with all the electrons."}, "notes": ["Sites are numbered by element in the order of the structure's list, and are given only where an element's atoms differ by 0.05 e or more.", "A Bader charge is not an oxidation state: in a salt it's usually smaller, and in an alloy it also counts how the atoms share the space.", "Our own script averages the atoms' charges, and gives any maximum of the density on a bond between two like atoms of a non-metal or metalloid to those atoms.", "Electrons between the atoms, as in an electride, count as an atom's unless the density has a maximum there.", "The remaining notes are on the crystal's structure and ground state.", "r²SCAN leaves the 4f electron of trivalent Ce at the Fermi level, which can make an insulator a metal. A partly filled 4f shell has several states in r²SCAN, and a calculation can end in one that is up to 0.1 eV per atom above the lowest.", "r²SCAN can give a metal moments that are too large, or that the real one lacks, and can choose the wrong order."], "structure": {"cell": {"a": 12.491}, "sites": [["Ce", "4a", 0, 0, 0], ["Ce", "8c", 0.25, 0.25, 0.25], ["Pd", "32f", 0.383, 0.383, 0.383], ["Pd", "48h", 0, 0.1742, 0.1742], ["Ge", "24e", 0.2676, 0, 0]], "relaxed_in": "r²SCAN", "starting_structure": "a calculated one from the Materials Project"}, "values": {"mean_charges_e": {"Ce": 1.64, "Pd": -0.37, "Ge": 0.4}, "charges_of_unlike_sites_e": {"Pd1": -0.3, "Pd2": -0.41}, "mean_basin_volumes_Å3": {"Ce": 19.0, "Pd": 17.8, "Ge": 12.4}}, "ground_state": {"method": "r²SCAN", "program": "our DFT code", "energy_above_hull_meV_per_atom": 0, "magnetic_order": "antiferromagnetic"}, "run_times": {"this_property": ["Our DFT code, r²SCAN single point with Bader charges (58 atoms, 96 k-points, spin-polarised): 22 min on 16 vCPUs (Intel Xeon)."]}}